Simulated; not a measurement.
{"formula": "Cd2Cl3F", "space_group": "C2/m", "property": "band gap", "method": {"name": "HSE06, without phonons or spin–orbit coupling, but for the values that name the coupling", "program": "dft"}, "notes": ["Coordinates of k are in the reciprocal axes of the conventional cell."], "structure": {"cell": {"a": 16.012, "b": 3.751, "c": 12.647, "beta": 130.05}, "sites": [["Cd", "4i", 0.227, 0, 0.1068], ["Cd", "4i", 0.267, 0, 0.6415], ["Cl", "4i", 0.1074, 0, 0.1794], ["Cl", "4i", 0.3645, 0, 0.5331], ["Cl", "4i", 0.3775, 0, 0.0872], ["F", "4i", 0.2053, 0, 0.7584]], "relaxed_in": "r²SCAN+rVV10", "starting_structure": "a calculated one from the Alexandria database"}, "values": {"band_gap_eV": 4.9, "gap_type": "direct", "valence_top_at": "Γ", "conduction_bottom_at": "Γ", "least_direct_gap_eV": 4.9, "band_gap_with_spin_orbit_eV": 4.9}, "ground_state": {"method": "r²SCAN+rVV10", "program": "dft", "energy_above_hull_meV_per_atom": 47, "band_gap_eV": 4.04, "magnetic_order": "none"}, "notes_on_the_results": {"notes": ["The valence bands are as high at a point near k = (0.98, 0.18, −0.93), to within 0.01 eV.", "Spin–orbit coupling doesn't change the gap in r²SCAN on this structure, and so is taken not to change HSE06's."], "on_the_method": {"known_error": "In our tests on ten ionic halides to which it gave 4 to 6 eV, HSE06 was 1.1 to 2.6 eV narrower than the measured band gap."}}, "run_times": {"this_property": ["HSE06 single point with band energies (12 atoms, 24 k-points, bands at 4 k-points): 90 s on 16 vCPUs (Intel Xeon).", "r²SCAN single point, 2 runs (12 atoms): 9 s (36 k-points) and 53 s (135 k-points) on 4 vCPUs (Intel Xeon).", "r²SCAN single point with band energies (12 atoms, 36 k-points, bands at 98 k-points): 15 s on 16 vCPUs (Intel Xeon).", "r²SCAN single point with band energies (12 atoms, 36 k-points, bands at 24 k-points): 13 s on 4 vCPUs (Intel Xeon).", "r²SCAN+SOC single point with band energies (12 atoms, 36 k-points, with a search for the band edges over many further k-points): 18 s on 16 vCPUs (Intel Xeon).", "Together these used 38 vCPU-minutes.", "Of these, the runs added for a study of the band edges with spin–orbit coupling (methods run: r²SCAN, r²SCAN+SOC) used 14 vCPU-minutes.", "A calculation may also rest on runs that weren't added for it."]}}